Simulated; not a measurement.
{"material": "PtZn on AlN(10-10)", "family": "contacts to nitride semiconductors", "design": {"semiconductor": "AlN", "face": "(10-10)", "contact": "PtZn"}, "name": "PtZn on AlN(10-10)", "semiconductor": "AlN", "semiconductor_face": "(10-10)", "contact": "PtZn", "contact_structure": "relaxed from COD 1522602", "contact_space_group": "P4/mmm", "spin": "none, so any magnetic order is left out", "terminating_element": null, "segregated_element": null, "method": "Periodic cells of alternating semiconductor and contact, each with two interfaces and its own orientation of the contact, which takes the strain. The learned potential PET-MAD chose each cell's endings and arrangement. Our DFT code then relaxed all but the semiconductor's middle in r²SCAN (PAW, 480 eV). A barrier joins r²SCAN's Fermi level to the bulk's HSE06 band edges through the electrostatic potential in that middle, with spin–orbit coupling in the valence edge. It and the interface energy are means of the cell's two interfaces. The interface energy is against the bulk semiconductor and the strained contact, whose strain energy is the learned potential's, at the chemical potentials given, which are in the middle of any range that is left free, and against the pure element for any added atoms. That with no reservoir has each cell at the potentials that favour it least, of those that the two crystals allow. A relaxation has settled once its forces are under 0.12 eV/Å and the next step promises under 0.03 eV, or once they are under 0.35 eV/Å and two steps have gained under 0.03 eV.", "check_against_measurements": {"summary": "This method failed its comparison with measurements on such contacts. Against published electron barriers of 13 contacts on GaN and AlN, it was 1.16 eV off (root mean square), though studies of n-type and p-type layers differ by more than that among themselves. Within one study, the difference between two contacts was 1.00 eV off, which is worse than the 0.42 eV of predicting none. AlGaN₂, BN, most compounds and interface energies are unchecked. That comparison came before the search was made to favour stoichiometric faces, and a rerun of most of its cases was still worse than predicting none. The calculated gaps of GaN and AlN are 3.15 and 5.61 eV, against a measured 3.43 (Liu et al., MRS Proceedings) and 6.02 (Physical Review B 82, 075208, 2010). So these values are this method's, and aren't known to be a real contact's.", "properties": {}}, "notes": ["with one cell, the barrier is that of the arrangement found, and another search could give a different one", "every interface is clean and at 0 K; the search lets the outer 3 to 4 Å of each crystal mix, which for a reactive metal can take up most or all of the contact, as that may be only 11 Å thick", "the search is short and can miss the lowest arrangement, and the barriers have no image lowering or band bending", "the k-mesh is shifted to leave out the zone's centre, so states at a band's very edge aren't sampled; a negative barrier means that the Fermi level lies in the band, and its size is rough", "VASP supplied the band edges' small steps from the k-mesh to the true extrema, and the spin–orbit shift", "in choosing the cells, any more or less N than a stoichiometric face has was priced at whichever end of the semiconductor's range of chemical potentials favours it least"], "electron_barrier_eV": 3.2, "hole_barrier_eV": 2.41, "hse06_band_gap_eV": 5.61, "interface_energy_J_per_m2": 2.44, "interface_energy_with_no_reservoir_J_per_m2": 2.69, "values_are": "means over the cells", "cells_without_a_result": 0, "barrier_standard_error_eV": 0.27, "barrier_standard_error_is": "from the 0.27 eV by which such a contact's cells usually scatter", "chemical_potentials_against_the_elements_eV": {"Al": -1.63, "N": -1.63, "Pt": -0.63, "Zn": -0.63}, "cells": [{"contact_face": "(100)", "contact_strains_percent": [5.5, -1.5], "area_angstrom2": 61.8, "formula": "Al72N72Pt25Zn28", "electron_barrier_eV": 3.2, "hole_barrier_eV": 2.41, "interface_energy_J_per_m2": 2.44, "k_mesh": [4, 4, 1], "largest_force_eV_per_angstrom": 0.111, "relaxation_settled": true, "thickest_mixed_layer_angstrom": 0.0, "contact_atoms": 53, "contact_atoms_over_3.6_angstrom_from_the_semiconductors": 35, "structure_from_the_learned_potential": {"lattice_angstrom": [[3.106, 4.974, 0.0], [-9.318, 4.974, 0.0], [-1.363, 0.793, 37.589]], "species": ["Zn", "Zn", "Zn", "Zn", "Zn", "Zn", "Pt", "Pt", "Pt", "Pt", "Pt", "Pt", "Zn", "Pt", "Zn", "Zn", "Zn", "Zn", "Al", "Al", "Al", "N", "N", "Al", "N", "N", "N", "Al", "N", "N", "Al", "Al", "N", "Al", "Al", "N", "Al", "Al", "N", "Al", "N", "N", "N", "N", "N", "Al", "N", "Al", "Al", "Al", "Al", "N", "Al", "N", "Al", "N", "Al", "N", "Al", "N", "Al", "N", "Al", "N", "Al", "N", "Al", "N", "Al", "N", "Al", "N", "Al", "N", "Al", "N", "Al", "N", "Al", "N", "Al", "N", "Al", "N", "Al", "N", "Al", "N", "Al", "N", "Al", "N", "Al", "N", "Al", "N", "Al", "N", "Al", "N", "Al", "N", "Al", "N", "Al", "N", "Al", "N", "Al", "N", "Al", "N", "Al", "N", "Al", "N", "Al", "N", "Al", "N", "Al", "N", "Al", "N", "Al", "N", "Al", "N", "Al", "N", "Al", "Al", "Al", "N", "Al", "N", "N", "N", "N", "Al", "N", "N", "Al", "Al", "N", "Al", "Al", "N", "Al", "Al", "N", "N", "Al", "N", "N", "N", "N", "Al", "N", "Al", "Al", "Al", "Zn", "Zn", "Zn", "Zn", "Zn", "Pt", "Pt", "Pt", "Pt", "Pt", "Pt", "Zn", "Zn", "Zn", "Zn", "Zn", "Zn", "Pt", "Pt", "Pt", "Pt", "Pt", "Pt", "Zn", "Zn", "Zn", "Zn", "Zn", "Zn", "Pt", "Pt", "Pt", "Pt", "Pt", "Pt"], "cartesian_positions_angstrom": [[-1.579, 5.799, -16.196], [-6.452, 4.923, -16.164], [-2.832, 3.255, -16.136], [-0.323, 1.564, -16.083], [1.484, 4.268, -16.06], [-4.816, 7.346, -15.856], [-7.488, 7.074, -14.863], [-4.906, 3.045, -14.822], [-0.715, 3.764, -14.792], [-5.43, 9.492, -14.556], [-3.265, 5.271, -14.126], [-5.851, 5.341, -13.646], [-0.958, 5.95, -13.566], [1.486, 5.324, -13.421], [-2.6, 2.922, -13.166], [-3.533, 7.657, -13.068], [0.1, 2.217, -12.953], [-6.307, 7.78, -12.874], [-3.135, 4.988, -11.308], [0.1, 4.918, -11.227], [-6.224, 4.955, -11.201], [-3.078, 3.129, -11.221], [-3.15, 8.062, -11.169], [3.034, 4.982, -11.142], [0.021, 3.052, -11.143], [-6.226, 8.108, -11.008], [-1.529, 5.576, -10.462], [-1.537, 7.478, -10.403], [-4.658, 5.578, -10.355], [-7.783, 5.574, -10.341], [-1.565, 2.516, -10.304], [-4.659, 7.468, -10.262], [1.534, 5.6, -10.234], [-7.778, 7.455, -10.238], [-1.549, 5.002, -8.565], [-4.655, 3.066, -8.57], [-4.652, 4.966, -8.537], [-7.77, 4.972, -8.504], [-1.554, 3.109, -8.52], [1.545, 4.973, -8.461], [-4.656, 8.055, -8.483], [1.545, 3.077, -8.462], [-3.101, 5.57, -7.654], [-6.205, 5.563, -7.637], [-0.017, 5.583, -7.625], [-3.109, 2.509, -7.634], [0.0, 0.601, -7.61], [-3.092, 7.469, -7.628], [-0.017, 2.502, -7.601], [-6.208, 7.462, -7.596], [-3.103, 4.988, -5.836], [-3.108, 3.089, -5.838], [-0.007, 4.99, -5.824], [-0.004, 3.092, -5.818], [-6.209, 4.982, -5.827], [-3.101, 8.056, -5.834], [0.002, 0.01, -5.814], [-6.211, 8.06, -5.816], [-4.659, 2.501, -4.931], [-1.553, 5.576, -4.931], [-1.553, 2.501, -4.931], [1.553, 5.576, -4.931], [-4.659, 7.475, -4.931], [-4.659, 5.576, -4.931], [1.553, 2.501, -4.931], [-7.765, 5.576, -4.931], [-1.553, 4.988, -3.138], [-1.553, 3.089, -3.138], [1.553, 4.988, -3.138], [1.553, 3.089, -3.138], [-4.659, 4.988, -3.138], [-4.659, 3.089, -3.138], [-7.765, 4.988, -3.138], [-4.659, 8.062, -3.138], [-3.106, 2.501, -2.242], [0.0, 5.576, -2.242], [0.0, 2.501, -2.242], [0.0, 0.602, -2.242], [-3.106, 7.475, -2.242], [-3.106, 5.576, -2.242], [-6.212, 7.475, -2.242], [-6.212, 5.576, -2.242], [0.0, 4.988, -0.448], [0.0, 3.089, -0.448], [0.0, 0.014, -0.448], [-6.212, 8.062, -0.448], [-3.106, 4.988, -0.448], [-3.106, 3.089, -0.448], [-6.212, 4.988, -0.448], [-3.106, 8.062, -0.448], [-1.553, 2.501, 0.448], [1.553, 5.576, 0.448], [1.553, 2.501, 0.448], [-7.765, 5.576, 0.448], [-4.659, 2.501, 0.448], [-1.553, 5.576, 0.448], [-4.659, 7.475, 0.448], [-4.659, 5.576, 0.448], [1.553, 4.988, 2.242], [1.553, 3.089, 2.242], [-7.765, 4.988, 2.242], [-4.659, 8.062, 2.242], [-1.553, 4.988, 2.242], [-1.553, 3.089, 2.242], [-4.659, 4.988, 2.242], [-4.659, 3.089, 2.242], [0.0, 2.501, 3.138], [0.0, 0.602, 3.138], [-6.212, 7.475, 3.138], [-6.212, 5.576, 3.138], [-3.106, 2.501, 3.138], [0.0, 5.576, 3.138], [-3.106, 7.475, 3.138], [-3.106, 5.576, 3.138], [0.0, 0.014, 4.931], [-6.212, 8.062, 4.931], [-6.212, 4.988, 4.931], [-3.106, 8.062, 4.931], [0.0, 4.988, 4.931], [0.0, 3.089, 4.931], [-3.106, 4.988, 4.931], [-3.106, 3.089, 4.931], [1.555, 2.504, 5.838], [-7.768, 5.578, 5.836], [-4.664, 7.479, 5.826], [-4.662, 5.582, 5.817], [-1.55, 2.496, 5.827], [1.556, 5.57, 5.834], [-4.657, 2.499, 5.814], [-1.552, 5.575, 5.815], [-1.547, 4.977, 7.595], [-4.668, 4.991, 7.6], [1.561, 4.987, 7.632], [-4.653, 3.092, 7.606], [-7.769, 5.0, 7.634], [-4.668, 8.073, 7.63], [-1.544, 3.079, 7.632], [1.558, 3.088, 7.656], [-3.106, 5.568, 8.463], [-3.1, 7.461, 8.467], [-0.005, 5.569, 8.496], [-6.208, 5.598, 8.512], [-3.108, 2.488, 8.502], [0.004, 2.488, 8.54], [-0.002, 0.587, 8.566], [-6.205, 7.49, 8.558], [-3.098, 4.969, 10.24], [-3.098, 8.077, 10.248], [-6.216, 4.99, 10.29], [-0.02, 5.0, 10.288], [-3.11, 3.091, 10.318], [-0.0, 3.102, 10.357], [-6.208, 9.984, 10.397], [-6.18, 8.078, 10.457], [-1.582, 5.614, 11.084], [-4.632, 5.528, 11.123], [-7.734, 5.63, 11.179], [-1.578, 7.465, 11.174], [1.506, 5.603, 11.182], [-4.55, 7.383, 11.193], [-1.574, 2.502, 11.229], [1.528, 2.509, 11.284], [-4.509, 4.657, 12.918], [0.929, 5.123, 13.012], [-1.875, 5.49, 13.057], [-7.257, 5.43, 13.106], [-5.663, 8.45, 13.357], [-3.215, 7.84, 13.405], [-1.113, 3.231, 13.612], [1.429, 2.798, 14.125], [-3.64, 2.439, 14.078], [-0.244, 0.561, 14.59], [-5.333, 6.284, 14.64], [-0.047, 4.877, 15.564], [-2.96, 6.543, 15.641], [-4.667, 4.112, 15.781], [-7.452, 5.71, 15.935], [-1.643, 2.329, 15.896], [-6.082, 8.289, 16.029], [-5.289, 6.142, 17.421], [-2.309, 4.482, 17.115], [0.764, 2.837, 17.089], [-6.862, 3.608, 17.277], [-3.938, 1.979, 17.065], [-0.713, 0.321, 17.314], [-6.18, 8.171, 18.789], [-3.008, 6.532, 18.664], [0.079, 4.91, 18.49], [-7.713, 5.735, 18.659], [-4.561, 4.059, 18.693], [-1.484, 2.405, 18.599], [-5.444, 6.099, 20.294], [-2.11, 4.49, 19.966], [0.769, 2.857, 19.978], [-7.0, 3.62, 20.106], [-3.754, 1.975, 19.961], [-0.767, 0.314, 20.114]]}, "structure_relaxed_in_r2scan": {"lattice_angstrom": [[3.106, 4.974, 0.0], [-9.318, 4.974, 0.0], [-1.368, 0.763, 37.564]], "species": ["Zn", "Zn", "Zn", "Zn", "Zn", "Zn", "Pt", "Pt", "Pt", "Pt", "Pt", "Pt", "Zn", "Pt", "Zn", "Zn", "Zn", "Zn", "Al", "Al", "Al", "N", "N", "Al", "N", "N", "N", "Al", "N", "N", "Al", "Al", "N", "Al", "Al", "N", "Al", "Al", "N", "Al", "N", "N", "N", "N", "N", "Al", "N", "Al", "Al", "Al", "Al", "N", "Al", "N", "Al", "N", "Al", "N", "Al", "N", "Al", "N", "Al", "N", "Al", "N", "Al", "N", "Al", "N", "Al", "N", "Al", "N", "Al", "N", "Al", "N", "Al", "N", "Al", "N", "Al", "N", "Al", "N", "Al", "N", "Al", "N", "Al", "N", "Al", "N", "Al", "N", "Al", "N", "Al", "N", "Al", "N", "Al", "N", "Al", "N", "Al", "N", "Al", "N", "Al", "N", "Al", "N", "Al", "N", "Al", "N", "Al", "N", "Al", "N", "Al", "N", "Al", "N", "Al", "N", "Al", "N", "Al", "Al", "Al", "N", "Al", "N", "N", "N", "N", "Al", "N", "N", "Al", "Al", "N", "Al", "Al", "N", "Al", "Al", "N", "N", "Al", "N", "N", "N", "N", "Al", "N", "Al", "Al", "Al", "Zn", "Zn", "Zn", "Zn", "Zn", "Pt", "Pt", "Pt", "Pt", "Pt", "Pt", "Zn", "Zn", "Zn", "Zn", "Zn", "Zn", "Pt", "Pt", "Pt", "Pt", "Pt", "Pt", "Zn", "Zn", "Zn", "Zn", "Zn", "Zn", "Pt", "Pt", "Pt", "Pt", "Pt", "Pt"], "cartesian_positions_angstrom": [[-1.691, 5.84, -16.17], [-6.469, 4.975, -16.179], [-2.826, 3.324, -16.13], [-0.326, 1.594, -16.084], [1.514, 4.266, -16.08], [-4.867, 7.358, -15.818], [-7.494, 7.093, -14.875], [-4.88, 3.091, -14.847], [-0.704, 3.813, -14.777], [-5.463, 9.541, -14.548], [-3.36, 5.31, -13.991], [-5.969, 5.288, -13.617], [-1.012, 5.986, -13.58], [1.453, 5.352, -13.429], [-2.642, 2.931, -13.165], [-3.456, 7.716, -13.04], [0.098, 2.252, -12.964], [-6.26, 7.782, -12.907], [-3.133, 4.996, -11.304], [0.1, 4.927, -11.236], [-6.216, 4.951, -11.19], [-3.072, 3.141, -11.202], [-3.141, 8.063, -11.124], [3.039, 4.981, -11.144], [0.024, 3.06, -11.143], [-6.217, 8.11, -11.028], [-1.522, 5.578, -10.451], [-1.525, 7.48, -10.388], [-4.656, 5.579, -10.34], [-7.781, 5.576, -10.345], [-1.56, 2.519, -10.306], [-4.66, 7.467, -10.257], [1.539, 5.6, -10.237], [-7.772, 7.459, -10.255], [-1.546, 5.0, -8.573], [-4.651, 3.068, -8.554], [-4.649, 4.964, -8.538], [-7.77, 4.975, -8.513], [-1.549, 3.108, -8.515], [1.547, 4.974, -8.471], [-4.658, 8.059, -8.477], [1.549, 3.079, -8.471], [-3.097, 5.57, -7.654], [-6.204, 5.563, -7.639], [-0.014, 5.581, -7.628], [-3.104, 2.508, -7.632], [0.003, 0.601, -7.613], [-3.092, 7.47, -7.628], [-0.012, 2.502, -7.606], [-6.208, 7.464, -7.6], [-3.102, 4.989, -5.84], [-3.107, 3.09, -5.835], [-0.007, 4.99, -5.828], [-0.002, 3.092, -5.82], [-6.21, 4.982, -5.83], [-3.101, 8.057, -5.833], [0.002, 0.011, -5.818], [-6.212, 8.06, -5.817], [-4.659, 2.501, -4.931], [-1.553, 5.576, -4.931], [-1.553, 2.501, -4.931], [1.553, 5.576, -4.931], [-4.659, 7.475, -4.931], [-4.659, 5.576, -4.931], [1.553, 2.501, -4.931], [-7.765, 5.576, -4.931], [-1.553, 4.988, -3.138], [-1.553, 3.089, -3.138], [1.553, 4.988, -3.138], [1.553, 3.089, -3.138], [-4.659, 4.988, -3.138], [-4.659, 3.089, -3.138], [-7.765, 4.988, -3.138], [-4.659, 8.062, -3.138], [-3.106, 2.501, -2.242], [0.0, 5.576, -2.242], [0.0, 2.501, -2.242], [0.0, 0.602, -2.242], [-3.106, 7.475, -2.242], [-3.106, 5.576, -2.242], [-6.212, 7.475, -2.242], [-6.212, 5.576, -2.242], [0.0, 4.988, -0.448], [0.0, 3.089, -0.448], [0.0, 0.014, -0.448], [-6.212, 8.062, -0.448], [-3.106, 4.988, -0.448], [-3.106, 3.089, -0.448], [-6.212, 4.988, -0.448], [-3.106, 8.062, -0.448], [-1.553, 2.501, 0.448], [1.553, 5.576, 0.448], [1.553, 2.501, 0.448], [-7.765, 5.576, 0.448], [-4.659, 2.501, 0.448], [-1.553, 5.576, 0.448], [-4.659, 7.475, 0.448], [-4.659, 5.576, 0.448], [1.553, 4.988, 2.242], [1.553, 3.089, 2.242], [-7.765, 4.988, 2.242], [-4.659, 8.062, 2.242], [-1.553, 4.988, 2.242], [-1.553, 3.089, 2.242], [-4.659, 4.988, 2.242], [-4.659, 3.089, 2.242], [0.0, 2.501, 3.138], [0.0, 0.602, 3.138], [-6.212, 7.475, 3.138], [-6.212, 5.576, 3.138], [-3.106, 2.501, 3.138], [0.0, 5.576, 3.138], [-3.106, 7.475, 3.138], [-3.106, 5.576, 3.138], [0.0, 0.014, 4.931], [-6.212, 8.062, 4.931], [-6.212, 4.988, 4.931], [-3.106, 8.062, 4.931], [0.0, 4.988, 4.931], [0.0, 3.089, 4.931], [-3.106, 4.988, 4.931], [-3.106, 3.089, 4.931], [1.556, 2.503, 5.841], [-7.767, 5.577, 5.836], [-4.664, 7.479, 5.83], [-4.661, 5.581, 5.817], [-1.55, 2.494, 5.829], [1.556, 5.569, 5.835], [-4.657, 2.498, 5.818], [-1.551, 5.574, 5.816], [-1.546, 4.977, 7.598], [-4.667, 4.99, 7.602], [1.563, 4.986, 7.635], [-4.653, 3.09, 7.609], [-7.767, 4.999, 7.634], [-4.667, 8.071, 7.633], [-1.542, 3.076, 7.632], [1.562, 3.085, 7.656], [-3.104, 5.569, 8.461], [-3.1, 7.462, 8.476], [-0.004, 5.569, 8.491], [-6.206, 5.597, 8.506], [-3.106, 2.486, 8.506], [0.006, 2.486, 8.543], [0.002, 0.588, 8.56], [-6.203, 7.489, 8.568], [-3.099, 4.967, 10.24], [-3.097, 8.078, 10.254], [-6.214, 4.993, 10.289], [-0.014, 4.996, 10.288], [-3.108, 3.086, 10.315], [0.004, 3.102, 10.349], [-6.198, 9.989, 10.398], [-6.172, 8.081, 10.449], [-1.58, 5.608, 11.076], [-4.63, 5.53, 11.113], [-7.723, 5.645, 11.175], [-1.572, 7.454, 11.166], [1.51, 5.602, 11.166], [-4.552, 7.385, 11.205], [-1.566, 2.497, 11.216], [1.536, 2.525, 11.282], [-4.508, 4.685, 12.915], [0.972, 5.249, 13.041], [-1.866, 5.46, 13.05], [-7.262, 5.476, 13.111], [-5.634, 8.498, 13.404], [-3.201, 7.854, 13.399], [-1.122, 3.163, 13.589], [1.433, 2.872, 14.085], [-3.677, 2.423, 14.045], [-0.191, 0.632, 14.629], [-5.294, 6.314, 14.619], [-0.035, 4.879, 15.521], [-2.941, 6.543, 15.646], [-4.649, 4.128, 15.784], [-7.401, 5.743, 15.92], [-1.695, 2.362, 15.896], [-6.118, 8.305, 16.033], [-5.283, 6.148, 17.408], [-2.331, 4.5, 17.129], [0.711, 2.818, 17.062], [-6.862, 3.606, 17.245], [-3.942, 1.981, 17.072], [-0.811, 0.333, 17.294], [-6.23, 8.166, 18.738], [-3.04, 6.554, 18.671], [0.044, 4.898, 18.484], [-7.742, 5.724, 18.597], [-4.605, 4.053, 18.688], [-1.516, 2.41, 18.614], [-5.494, 6.081, 20.262], [-2.127, 4.51, 19.974], [0.765, 2.848, 19.927], [-7.124, 3.628, 20.101], [-3.796, 1.982, 19.984], [-0.751, 0.311, 20.09]]}}], "notes_on_the_results": {"notes": ["the search could add or remove atoms at the chemical potentials given, as if from a reservoir, and the interface energy includes what that gained; had the two crystals been their only source, with pure elements left over, the same cells would give 2.69 J/m², or less if those elements reacted in turn"]}, "run_times": ["structure search with the learned potential PET-MAD (197 atoms): 968 s on 16 vCPUs (AMD EPYC).", "r²SCAN relaxation in our DFT code (197 atoms): 197 s on 16 vCPUs (AMD EPYC).", "r²SCAN single point in our DFT code (197 atoms): 981 s on 16 vCPUs (AMD EPYC)."]}